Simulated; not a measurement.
{"formula": "Ba2AgCo3F12", "space_group": "C2/m", "property": "relaxed structure and formation energy", "method": {"name": "r²SCAN+U (U = 2.3 eV on Co)", "program": "dft", "known_error": "On oxides and halides with a U in our tests, it missed measured formation enthalpies by 0.03 eV per atom and volumes by 1% on average. Its competing phases and elements may have used any of our builds. Put on one zero, their energies agreed within 0.13 meV per atom in nine of ten, but about one magnetic run in fifty ended in another state."}, "notes": ["A learned potential took the relaxation's first steps, and DFT finished it. No distortion of lower symmetry was looked for, except any that an order of spins or orbitals brings, so the crystal may be unstable against one.", "The hull is built from a list of measured and predicted phases of these elements, in the same method. Most of those were relaxed by a learned potential and then loosely by DFT, which in a few left the potential's cell as it was.", "The energies of the metals with a U, and of O₂, F₂ and Cl₂, each have a shift that is fitted to measured formation enthalpies.", "In our tests on fluorides of Cr and Co, the method favoured the metal's higher valence by about 0.2 eV per metal atom, which bears on the energy above the hull.", "A label such as Co1 counts that element's sites, in the structure's order.", "The formation energy is relative to fcc Ag, bcc Ba, Co's fitted energy and F₂'s fitted energy.", "Our list of phases has no other structure of this formula, so none was compared.", "In our tests on five chlorides and bromides, the gap in r²SCAN with a U was up to 1.5 eV too narrow. We have tested no fluoride, whose gap may be several eV too narrow.", "r²SCAN+U can choose the wrong magnetic order, or give one to a crystal that really has none.", "With a U, an order of the d orbitals can distort a crystal far more than it really does."], "caution": "Some of these results are doubtful; see the notes after them.", "values": {"formation_energy_eV_per_atom": -2.777, "energy_above_hull_meV_per_atom": 51, "band_gap_eV": 0.89, "gap_is_direct": false, "least_direct_gap_eV": 0.91, "density_g_per_cm3": 5.15, "volume_Å3_per_atom": 14.1, "magnetic_order": "ferrimagnetic", "kind_of_order_is_decided_in_this_method": false, "net_moment_μB_per_formula_unit": 2.0, "dimensions_of_bonding": 3, "is_polar": false, "nearest_neighbours_Å": {"Co–F": 1.8, "Ba–F": 2.5, "Ag–F": 2.52}, "neighbours": {"Ag": "8 F (4 at 2.52 and 4 at 2.64 Å) [AgF₈ cube; 2 more F at 3.06 Å]", "Ba": "9 F at 2.50 to 3.09 Å [2 more F at 3.57 Å]", "Co1": "6 F (2 at 1.80 and 4 at 1.96 Å) [CoF₆ octahedron, angles 86 to 94°]", "Co2": "6 F (2 at 2.03, 2 at 2.04 and 2 at 2.10 Å) [CoF₆ octahedron, angles 75 to 105°]", "F1": "1 Co at 1.80 Å and 1 Ba at 2.50 Å", "F2": "2 Co at 2.03 Å (129° apart) and 2 Ba at 2.89 and 3.09 Å", "F3": "2 Co at 1.96 and 2.10 Å (122° apart), 1 Ag at 2.64 Å and 1 Ba at 2.95 Å", "F4": "1 Co at 2.04 Å, 1 Ag at 2.52 Å and 2 Ba at 2.70 and 2.75 Å"}, "shortest_distances_of_other_pairs_Å": {"Ag–Co": 3.36, "Co–Co": 3.55, "Ba–Co": 3.78, "Ba–Ba": 3.98}, "lowest_mixture_of_other_formulas": [{"formula": "Ba2Co3F10", "space_group": "C2/m", "share_of_atoms": 0.417, "formation_energy_eV_per_atom": -3.114, "structure_is_from": "Alexandria"}, {"formula": "BaCoF5", "space_group": "P2_12_12_1", "share_of_atoms": 0.389, "formation_energy_eV_per_atom": -3.095, "structure_is_by_analogy": true}, {"formula": "AgCoF3", "space_group": "C2/c", "share_of_atoms": 0.139, "formation_energy_eV_per_atom": -1.889, "structure_is_from": "our own calculations"}, {"formula": "AgF", "space_group": "P6_3/mmc", "share_of_atoms": 0.056, "formation_energy_eV_per_atom": -1.169, "structure_is_from": "our own calculations"}], "energy_above_that_mixture_meV_per_atom": 51}, "structure": {"cell": {"a": 12.172, "b": 7.33, "c": 6.726, "beta": 122.23}, "sites": [["Ag", "2a", 0, 0, 0], ["Ba", "4i", 0.3675, 0, 0.1563], ["Co", "2c", 0, 0, 0.5], ["Co", "4f", 0.25, 0.25, 0.5], ["F", "4i", 0.1578, 0, 0.7674], ["F", "4i", 0.3325, 0, 0.5492], ["F", "8j", 0.0534, 0.1959, 0.3715], ["F", "8j", 0.1883, 0.2183, 0.1546]], "relaxed_in": "r²SCAN+U (U = 2.3 eV on Co)", "before_relaxation": {"source": "a calculated one from the Alexandria database", "space_group": "R-3m", "cell": {"a": 7.391, "c": 17.103}, "sites": [["Ag", "3a", 0, 0, 0], ["Ba", "6c", 0, 0, 0.387], ["Co", "9d", 0.5, 0, 0.5], ["F", "18h", 0.1404, 0.8596, 0.72], ["F", "18h", 0.141, 0.859, 0.146]]}}, "notes_on_the_results": {"notes": ["The crystal's relaxation moved far from the starting structure.", "The crystal's relaxation began in space group R-3m with 18 atoms in the primitive cell, and didn't keep that symmetry.", "Through its 8 F, Ag shares edges with 6 Ba and 6 Co. Through its 9 F, Ba shares edges with 3 Ag, 3 Ba and 4 Co, and corners with 5 Co. Through its 6 F, Co1 shares edges with 2 Ag, and corners with 6 Ba and 4 Co (Co–F–Co 122°). Through its 6 F, Co2 shares edges with 2 Ag and 4 Ba, and corners with 2 Ba and 4 Co (Co–F–Co 122 to 129°).", "The AgF in the mixture lies 20 meV per atom below a measured form, which is in space group Fm-3m (COD 9008598).", "The magnetic order is undecided, since the lowest states are too close to rank with confidence.", "Occupations of the d shells' natural orbitals, out of 1 for each spin, with U = 2.3 eV on Co: Co2, majority 1.00 × 4, 0.99 and minority 1.00 × 2, 0.10, 0.08, 0.03; Co1, majority 1.00 × 3, 0.99 × 2 and minority 1.00, 0.30, 0.18, 0.14, 0.12.", "The electrons with a U may settle in several states, and this is the lowest that a search found in this cell. The orbitals with a U have less symmetry than the starting structure, and the atoms were free to follow.", "The band gap runs from the top of the valence bands at Γ in the minority spin to the bottom of the conduction bands at the zone-boundary point k = (1, 0, −0.5) in the other. The least direct gap within one spin lies at the zone-boundary point k = (1, 0, −0.5). Here k is in the reciprocal axes of the conventional cell."]}, "run_times": {"relaxation_and_ground_state": ["The learned potential PET-OMat, first guess at the structure, which DFT may not use (18 atoms): 8 s on 4 vCPUs (Intel Xeon).", "r²SCAN+U single point, 8 runs (18 atoms): from 16 s (24 k-points, spin-polarised, light settings) to 60 s (50 k-points, spin-polarised) on 4 vCPUs (AMD EPYC), summing to 4.2 min.", "r²SCAN+U single point, 17 runs (spin-polarised): from 10 s (18 atoms, 72 k-points, light settings) to 49 s (36 atoms, 50 k-points, light settings) on 16 vCPUs (AMD EPYC), summing to 7.1 min.", "r²SCAN+U search for the lowest filling of the orbitals, 3 runs (18 atoms, spin-polarised, light settings): from 22 s (12 k-points) to 16 min (2×2×2 k-mesh) on 4 vCPUs (AMD EPYC), summing to 20 min.", "r²SCAN+U relaxation, 3 runs (18 atoms, spin-polarised): from 22 s (72 k-points, 2 steps) to 2.7 min (175 k-points, 15 steps) on 16 vCPUs (AMD EPYC), summing to 4.0 min.", "r²SCAN+U single point, with its SCF unconverged (18 atoms, 5×5×5 k-mesh, spin-polarised, light settings): 5.9 min on 4 vCPUs (AMD EPYC).", "r²SCAN+U single point, 6 runs (spin-polarised, light settings): from 2.0 min to 26 min (both of those: 36 atoms, 64 k-points) on 16 vCPUs (AMD EPYC), summing to 68 min.", "r²SCAN+U single point with band energies, 2 runs (18 atoms, 162 k-points, spin-polarised): 22 s (bands at 19 k-points) and 59 s (bands at 141 k-points) on 16 vCPUs (AMD EPYC).", "Together these used 24 vCPU-hours."]}}